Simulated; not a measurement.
{"formula": "MnNiP2", "space_group": "Pmc2_1", "property": "electric field gradients and quadrupole couplings", "method": {"name": "r²SCAN", "program": "our DFT code", "known_error": "In our tests on 74 crystals, none a known magnet or with a U, 83 quadrupole couplings lay typically 10% from the measured ones, but small ones can be far off, and in four salts with nearly degenerate d orbitals Fe's Mössbauer splittings were mostly 1.6 to 3 times too large."}, "notes": ["The gradients are for atoms at rest. Vzz is the tensor's principal value of largest size. A coupling is the size of eQVzz/h, for the isotope's tabulated quadrupole moment Q (Stone, IAEA, INDC(NDS)-0833, 2021). A site's number counts its element's sites in the structure's order.", "The gradient at Ni is less sure than the known error says. In our repeats of gradients over 0.3 × 10²¹ V/m² that passed our other checks, our DFT code's and VASP's sizes differed by over a quarter at 17 of 48 sites of Ni and 12 of 44 of Ir, against 4% of all others.", "The gradients are those of the magnetic state, whose order, uneven filling of the orbitals or slight distortion can give a site a gradient or an asymmetry that the structure's symmetry forbids. Where it makes a site's atoms differ, the largest is given. An NQR line leaves out the hyperfine field of that order, which would split it.", "The remaining notes are on the crystal's structure and ground state.", "r²SCAN can give a metal moments that are too large, or that the real one lacks, and can choose the wrong order."], "caution": "Some of these results are doubtful; see the notes after them.", "values": {"sites": {"Mn": {"Vzz_1e21_V_per_m2": -3.52, "asymmetry": 0.32, "Vzz_axis": "at 30° to its shortest bond (to P)", "isotope": "55Mn", "quadrupole_coupling_size_MHz": 28.1, "highest_NQR_line_MHz": 8.25}, "Ni": {"Vzz_1e21_V_per_m2": -1.13, "asymmetry": 0.4, "isotope": "61Ni", "quadrupole_coupling_size_MHz": 4.43, "highest_NQR_line_MHz": 2.27}, "P1": {"Vzz_1e21_V_per_m2": -5.42, "asymmetry": 0.28}, "P2": {"Vzz_1e21_V_per_m2": 3.96, "asymmetry": 0.12}}}, "structure": {"cell": {"a": 3.263, "b": 5.726, "c": 5.184}, "sites": [["Mn", "2a", 0, 0.0562, 0], ["Ni", "2b", 0.5, 0.4563, -0.0084], ["P", "2a", 0, 0.3233, 0.684], ["P", "2b", 0.5, 0.1718, 0.2989]], "relaxed_in": "r²SCAN", "starting_structure": "a calculated one from the Materials Project"}, "ground_state": {"method": "r²SCAN", "program": "our DFT code", "energy_above_hull_meV_per_atom": 53, "magnetic_order": "antiferromagnetic"}, "notes_on_the_results": {"notes": ["By Löwdin's projections, Mn's d orbitals hold 5.99 electrons, and dxy + dx²−y² − (dxz + dyz)/2 − dz² is −0.07, with z along the axis of Vzz. These counts move charge from anions to cations, so they compare only between sites with like neighbours, and to about 0.03 electron. A positive imbalance makes Vzz more positive, but uneven p orbitals, which aren't counted, often outweigh it.", "At Ni, P1 and P2, a coarser mesh of k-points may change the gradient by up to a quarter, or by 0.04 × 10²¹ V/m² where it is small."]}, "run_times": {"this_property": ["Our DFT code, r²SCAN single point with electric field gradients, 2 runs (16 atoms, spin-polarised): 93 s (462 k-points) and 2.5 min (936 k-points) on 16 vCPUs (AMD EPYC).", "Our DFT code, r²SCAN single point (16 atoms, 462 k-points, spin-polarised): 1.9 min on 16 vCPUs (AMD EPYC).", "Together these used 96 vCPU-minutes."]}}